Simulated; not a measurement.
{"formula": "RbNbO3", "space_group": "P4mm", "property": "point defect", "of": {"defect": "Ba on Rb's site"}, "method": {"name": "HSE06 supercell at one k-point, with the atoms held where r²SCAN left them after a search in PBEsol, and corrected for its size", "program": "VASP 6.6.1, with our DFT code for the band gap and the permittivities, and pydefect 0.10.1 for the correction"}, "notes": ["Charges from +1 to −1 were calculated, in a supercell of 50 atoms whose images lie 10.2 Å apart. There, at one mean-value k-point, away from Γ, VASP relaxed ten defect structures with PBEsol, and then, with r²SCAN, the best at each charge that the defect held. A relaxation stops, often at its first step in the second functional, once it is predicted to gain under 4 meV more in the first or 8 meV in the second, and that gain is counted. One that runs out of steps may have up to 50 meV left. The size correction (after Kumagai and Oba) uses a static permittivity of 6 to 42 by axis.", "Only the nearest neighbours are listed, so longer bonds may be left out.", "A shallow level's depth isn't the hybrid's own, since the model takes its mass and permittivity from the study in r²SCAN. In such a compound of Nb, HSE06's gap may be too wide as well as too narrow, and the levels' depths err with it.", "The remaining notes are on the crystal's structure and ground state.", "The measured crystal that matches it was made under high pressure, and may be only metastable at normal pressure.", "A real form can lie above another if it is made at high pressure or temperature. DFT can also misrank two forms, as r²SCAN puts rutile above anatase, and hcp Co above bcc.", "The gap in r²SCAN is typically 20 to 30% too narrow, by our tests."], "caution": "Some of these results are doubtful; see the notes after them.", "structure": {"cell": {"a": 3.837, "c": 5.506}, "sites": [["Rb", "1a", 0, 0, 0], ["Nb", "1b", 0.5, 0.5, 0.5083], ["O", "1b", 0.5, 0.5, 0.1854], ["O", "2c", 0.5, 0, 0.5974]], "relaxed_in": "r²SCAN", "starting_structure": "a measured one from the Crystallography Open Database"}, "values": {"host_band_gap_eV": 3.06, "stable_charges": [1, 0], "transition_levels": [{"charges": "+1/0", "above_valence_band_eV": 3.05, "below_conduction_band_eV": 0.01, "kind": "shallow donor"}]}, "ground_state": {"method": "r²SCAN", "program": "our DFT code", "energy_above_hull_meV_per_atom": 19, "magnetic_order": "none"}, "notes_on_the_results": {"notes": ["VASP then ran HSE06 on two of the defect's structures and on the perfect cell, with the atoms held. Those are the states that were stable in r²SCAN or might become so, and the hybrid hasn't tested any other charge. The valence-band top is the perfect cell's highest level, moved by r²SCAN's step from its k-point to the true top, and the gap of 3.1 eV is HSE06's by our DFT code.", "As the Fermi level rises through the gap, the defect's charge goes from +1 to 0. (+1/0) is shallow: no deeper state of its electron was found, and a hydrogen-like model with a calculated band mass of 0.51 free-electron masses binds it by roughly 0.014 eV. No negative state was found to be stable in the gap.", "Counting from the valence-band top, the study from r²SCAN's energies, in the same gap, has (+1/0) shallow, about 0.014 eV from the conduction-band bottom by a hydrogen-like model.", "At a charge of +1, it has 8 O at 2.72 to 2.79 Å, where Rb had 8 O at 2.90 to 2.93 Å.", "In HSE06 some of the charge is in a band at a charge of 0, so that state is left out.", "At a charge of −1 the extra electrons spread widely from each of the search's usual starting structures that settled in PBEsol, whose conduction band lies too low. So four distorted starting structures were relaxed again at a k-point where that band lies 1.02 eV higher. None gave a settled structure with those electrons localised in the gap. A DX centre isn't ruled out.", "These further numbers aren't settled. A state at a charge of 0 isn't counted, since some of the charge is in a band. If it is counted, then by HSE06's own states, at +1 and 0, (+1/0) lies 0.38 eV below the conduction-band bottom. The energy of so spread an electron depends on the cell. At its one k-point, the perfect crystal's lowest empty level lies 0.00 eV above the conduction-band bottom, and the electron gains up to 0.16 eV by exchange with itself.", "The remaining notes are on the crystal's structure and ground state.", "The crystal's relaxation moved far from the starting structure.", "Its volume ends 17% larger and its cell's c ends 28% longer than in the measured structure from which it began, which is beyond the usual error.", "The crystal lies 19 meV per atom above another structure of this formula, a measured one (COD 1530739) in space group P-1."], "on_the_method": {"known_error": "Twenty donors' levels were 0.13 eV from measured ones on average, but the eight deeper than 0.1 eV were 0.3 off and the worst 1.2."}}, "run_times": {"this_property": ["Our DFT code, r²SCAN single point (5 atoms, 100 k-points): 6 s on 4 vCPUs (Intel Xeon).", "Our DFT code, HSE06 single point with band energies (5 atoms, 108 k-points, bands at 2 k-points): 11 s on 16 vCPUs (AMD EPYC).", "Our DFT code, r²SCAN single point with band energies (5 atoms, 216 k-points, bands at 4 k-points): 11 s on 4 vCPUs (Intel Xeon).", "Our DFT code, r²SCAN DFPT Γ-point phonons, permittivity and Born charges with their ground state (5 atoms, 100 k-points, further k-points of its own for the field's response): 63 s on 4 vCPUs (Intel Xeon).", "pydefect, finite-size charge corrections, 10 runs: 2 to 3 s each on 4 vCPUs, summing to 21 s.", "Its runs, timed or not, include those on the perfect crystal, and the semilocal search for the defect's structures."]}}